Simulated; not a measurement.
{"formula": "CaMgB2O5", "space_group": "P2_1/c", "property": "spin–orbit splittings at the band edges", "method": {"name": "r²SCAN with spin–orbit coupling", "program": "dft", "known_error": "In our tests on 11 semiconductors with no atom heavier than tellurium, r²SCAN's split-off energies were typically 5% under the measured ones (in Carrier and Wei, arXiv:cond-mat/0403409), while its gaps are usually too narrow, and its spin splittings have had only one test against measurement (Sakano et al., arXiv:1205.3005)."}, "notes": ["The bands, and so the gap, were made self-consistent with spin–orbit coupling, with no atom moved.", "The crystal has an inversion, which with time reversal keeps every level twofold, so no band's spins are split.", "The remaining notes are on the crystal's structure and ground state.", "The gap in r²SCAN is typically 20 to 30% too narrow, by our tests."], "values": {"r²SCAN_gap_without_the_coupling_eV": 6.25, "r²SCAN_gap_with_the_coupling_eV": 6.25, "valence_top_at": "Γ", "conduction_bottom_at": "Γ", "valence_spin_splitting_meV": 0, "valence_spin_splitting_coefficient_α_eV_Å": 0, "conduction_spin_splitting_meV": 0, "conduction_spin_splitting_coefficient_α_eV_Å": 0}, "structure": {"cell": {"a": 12.314, "b": 11.057, "c": 5.485, "beta": 101.57}, "sites": [["Ca", "4e", 0.0904, 0.127, 0.1541], ["Ca", "4e", 0.4067, 0.6185, 0.3708], ["Mg", "4e", 0.2376, 0.6277, 0.748], ["Mg", "4e", 0.2638, 0.1275, 0.7539], ["B", "4e", 0.011, 0.6199, 0.8525], ["B", "4e", 0.174, 0.6246, 0.2019], ["B", "4e", 0.3271, 0.1171, 0.2894], ["B", "4e", 0.4909, 0.1243, 0.6267], ["O", "4e", 0.0582, 0.6287, 0.1098], ["O", "4e", 0.07, 0.5827, 0.6836], ["O", "4e", 0.0957, 0.1578, 0.7143], ["O", "4e", 0.2186, 0.6984, 0.394], ["O", "4e", 0.2394, 0.5495, 0.0966], ["O", "4e", 0.2689, 0.1964, 0.4038], ["O", "4e", 0.2741, 0.0442, 0.1017], ["O", "4e", 0.4044, 0.6684, 0.8157], ["O", "4e", 0.4328, 0.094, 0.8032], ["O", "4e", 0.4428, 0.1106, 0.37]], "relaxed_in": "r²SCAN", "starting_structure": "a measured one from the Crystallography Open Database"}, "ground_state": {"method": "r²SCAN", "program": "dft", "energy_above_hull_meV_per_atom": 0, "magnetic_order": "none"}, "notes_on_the_results": {"notes": ["Without the coupling, neither edge is a threefold level that lies clear of the other bands, so no split-off energy is given."]}, "run_times": {"this_property": ["r²SCAN+SOC single point with band energies (72 atoms, 16 k-points, with a search for the band edges over many further k-points): 77 s on 16 vCPUs (AMD EPYC)."]}}